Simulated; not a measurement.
{"property": "XPS core-level shifts at a defect", "host": "zinc-blende GaAs", "formula": "GaAs", "space_group": "F-43m", "defect": "As on a site of Ga next to C on a site of As", "symbol": "As_Ga–C_As(-1)", "charge": -1, "series": ["Core-level shifts of C in zinc-blende GaAs", "Core-level shifts of the host's atoms around a guest on a site of As next to As on a site of Ga in zinc-blende GaAs"], "method": "Every value is calculated by DFT, and not measured, in the plane-wave PAW program VASP 6.6.1. The cell has 216 sites, on a lattice from r²SCAN in our DFT code, with one mean-value k-point, a cutoff of 410 eV, a finer grid for the density than usual and the PAW files As_GW, C and Ga_GW. The Ga that gets a hole has Ga_d_GW instead, whose d shell is in the valence, both with the hole and without, but not in the relaxation or the table of atoms. The start is the lowest state of this charge in an earlier search of many sites, shapes and spins, in r²SCAN and HSE06. Its relaxation is in the meta-GGA r²SCAN, as a closed shell. That state's bonds, charges and core levels are used to choose at most three atoms, within 5.5 Å of the defect. On that structure, r²SCAN, the screened hybrid HSE06 and the GGA PBEsol give each one's binding energy as the difference of two total energies (ΔSCF), without and with a whole core hole. Its electron leaves the cell, the valence electrons relax, and the atoms and the other core electrons are held. The hole has no spin, and there is no spin–orbit coupling. Such an energy holds a constant of the PAW file, so only its shift is given, from a reference in the same supercell. Our own code aligns each cell with the perfect one by its far atoms' core levels, and takes out the potential of a charged defect's images, as Kumagai and Oba's point charges (Phys. Rev. B 89, 195205) in the crystal's calculated static permittivity. Bader charges are from critic2, with the smooth valence density summed in the whole density's basins, so they can differ from all-electron ones. The warm-ups start from neutral atoms' density, which in a charged cell draws a harmless warning from VASP's mixer (BRMIX).", "definitions": "A positive shift is to a higher binding energy. It's that between two peaks of one sample, with one Fermi level, in the limit of few defects. A defect that moves the Fermi level also moves all the peaks together, which isn't counted. A charged defect's own potential is counted, with no screening by free carriers or by a nearby defect of the other sign. The initial-state part is from the Kohn–Sham core level in the ground state, and the screening part is the rest, which is negative where the electrons screen the hole better than at the reference. The final state is the one that an SCF with a closed shell reached, and there are no satellites, widths or intensities. Few atoms lie beside a dilute defect, so a shift doesn't show that its peak could be seen. A small v is a vacancy.", "lab_check": "This method missed its lab check, whose mark was a mean miss of 25%. On 36 shifts of a host's atom with one or two known bonds changed, r²SCAN's mean miss was 0.63 eV, or 56% of the measured shifts' mean size (59% in HSE06 and 52% in PBEsol). Of the 34 that were measured at 0.3 eV or more, it gave 33 the right sign and 1 almost no shift, but it gave the smaller shift of Si–H in silicon the wrong sign. All are lines of O, C, Si, Ge or As, so no metal's line was checked, and none was measured at a lone defect in a bulk crystal. They are of the same bond at a surface, at an interface or in a film, where its strain, screening and charge differ. Our shift was too large in 13 of the 14 where our defect was charged (mostly O–H), and too small in 15 of the 22 where it was neutral. On 6 shifts between two forms of a guest, mostly in heavily doped or implanted samples, r²SCAN's mean miss was 2.55 eV (89%), with every sign right. Most of that miss is from two shifts in SiO₂ between forms of opposite charge, which it made about 2.5 times too large.", "known_error": "In our tests in r²SCAN, a cell about twice as large moved 35 shifts at 16 charged defects by a mean 0.02 eV (1.5% of their mean size) and at most 0.08, and 12 shifts at 6 neutral ones by a mean 0.04 eV (6%) and at most 0.15, at a deep defect in silicon. A cutoff of 600 eV with harder PAW files for the light elements moved 20 shifts by a mean 0.01 eV (0.7%). Like atoms' core levels in the perfect cells differ by up to 0.04 eV, and mostly by under 0.01, so a shift of under 0.1 eV means little. Searching 61 defects again, with three times the random moves, found a lower state at 7 of their 183 stable charges (4%).", "notes": ["With one k-point, atoms that should be alike beside a deep defect in silicon can differ in their places and shifts, and the most shifted of them is the one given. This host's narrow gap probably gives it the same error.", "This PAW file for As freezes the shallow 3d shell that holds the hole, which can put its shifts off, above all beside O or F. "], "lines": [{"line": "C 1s", "atom": "C2", "which": "the defect's own C", "neighbours_in_r²SCAN": "1 As at 2.05 Å and 3 Ga at 2.05 to 2.08 Å", "Bader_charge_in_r²SCAN_e": -1.22, "against": "the line of C_As(-1) in the same crystal", "note": "With the hole the far atoms feel only part of the charge that they do of a hole in the perfect crystal (66% in PBEsol). So some charge may have fallen towards that hole, or another final state may lie close by, and this shift is less sure.", "shift_eV": {"r²SCAN": -0.03, "HSE06": -0.04, "PBEsol": -0.01}, "agreement_between_methods": "The three methods agree that it's within 0.1 eV of zero. They span 0.03 eV.", "parts_in_r²SCAN_eV": {"initial_state": 0.1, "screening": -0.13}, "alignment_and_images_included_in_r²SCAN_eV": 0.02, "reference_sites_in_r²SCAN": [{"neighbours": "4 Ga at 2.05 Å", "Bader_charge_e": -1.24}], "shift_in_r²SCAN_in_a_cell_of_440_sites_eV": -0.07}, {"line": "As 3d", "atom": "As1", "which": "part of the defect itself, on no site of As's own or sharing one", "neighbours_in_r²SCAN": "1 C at 2.05 Å and 3 As at 2.64 to 2.72 Å", "Bader_charge_in_r²SCAN_e": 0.45, "against": "the line of As in the perfect crystal", "note": "With the hole the far atoms feel only part of the charge that they do of a hole in the perfect crystal (60% in PBEsol). So some charge may have fallen towards that hole, or another final state may lie close by, and this shift is less sure.", "shift_eV": {"r²SCAN": 0.54, "HSE06": 0.61, "PBEsol": 0.47}, "agreement_between_methods": "The three methods agree on the sign. They span 0.14 eV, or 26% of their mean size.", "parts_in_r²SCAN_eV": {"initial_state": 0.7, "screening": -0.16}, "alignment_and_images_included_in_r²SCAN_eV": -0.19, "reference_sites_in_r²SCAN": [{"neighbours": "4 Ga at 2.45 Å", "Bader_charge_e": -0.67}], "shift_in_r²SCAN_in_a_cell_of_440_sites_eV": 0.49}, {"line": "Ga 2p", "atom": "Ga3", "which": "the Ga whose bonds the defect changes most, or one of several such, which is on or near a site of its own, 2.0 Å from the nearest part of the defect", "neighbours_in_r²SCAN": "1 C at 2.05 Å and 3 As at 2.49 to 2.52 Å", "Bader_charge_in_r²SCAN_e": 0.81, "against": "the line of Ga in the perfect crystal", "shift_eV": {"r²SCAN": -0.32, "HSE06": -0.32, "PBEsol": -0.3}, "agreement_between_methods": "The three methods agree on the sign. They span 0.02 eV, or 6% of their mean size.", "parts_in_r²SCAN_eV": {"initial_state": -0.35, "screening": 0.03}, "alignment_and_images_included_in_r²SCAN_eV": -0.18, "reference_sites_in_r²SCAN": [{"neighbours": "4 As at 2.45 Å", "Bader_charge_e": 0.67}], "shift_in_r²SCAN_in_a_cell_of_440_sites_eV": -0.3}], "structure_in_r²SCAN": {"shape": "One As lies 0.55 Å from a 4-fold site of Ga, with 1 C at 2.05 Å, 3 As at 2.64 to 2.72 Å and 3 Ga at 3.25 to 3.34 Å. One C lies on a 4-fold site of As, with 1 As at 2.05 Å and 3 Ga at 2.05 to 2.08 Å. Those two atoms are 2.05 Å apart.", "largest_force_eV_per_Å": 0.02, "triplet_above_the_closed_shell_at_this_structure_and_k_point_eV": 0.7, "references": {"C_As(-1)": "One C lies on a 4-fold site of As, with 4 Ga at 2.05 Å."}, "primitive_cell_Å": ["2.8340 -2.8341 0.0000", "-2.8340 0.0000 -2.8340", "2.8340 2.8341 0.0000"], "supercell_matrix": [[3, 6, 3], [3, 0, 3], [3, 0, -3]], "nearest_image_Å": 17}, "run_times": ["r²SCAN relaxation in VASP, with core levels and a triplet's single point, 2 runs (216 atoms): 997 to 1,334 s each on 16 vCPUs (AMD EPYC, Intel Xeon).", "r²SCAN relaxation of the perfect cell in VASP, with core levels (216 atoms): 655 s on 16 vCPUs (AMD EPYC).", "r²SCAN single point in VASP, and its Bader charges in critic2, 3 runs (216 atoms): 688 to 1,122 s each on 16 vCPUs (AMD EPYC).", "r²SCAN single points without a core hole and with each, in VASP, from a semilocal warm-up, 5 runs (216 atoms): 730 to 1,949 s each on 16 vCPUs (AMD EPYC).", "HSE06 single point without a core hole, in VASP, from a semilocal warm-up, 5 runs (216 atoms): 1,531 to 3,003 s each on 16 vCPUs (AMD EPYC, Intel Xeon).", "HSE06 single point with a core hole, in VASP, from a semilocal warm-up, 6 runs (216 atoms): 1,613 to 2,599 s each on 16 vCPUs (AMD EPYC, Intel Xeon).", "PBEsol single points without a core hole and with each, in VASP, from a semilocal warm-up, 5 runs (216 atoms): 441 to 1,316 s each on 16 vCPUs (AMD EPYC).", "PBEsol single point without a core hole, in VASP, from a semilocal warm-up (216 atoms): 140 s on 16 vCPUs (Intel Xeon).", "r²SCAN relaxation in VASP, with core levels and a triplet's single point, 2 runs (440 atoms): 5,726 to 8,300 s each on 32 vCPUs (AMD EPYC, Intel Xeon).", "r²SCAN relaxation of the perfect cell in VASP, with core levels (440 atoms): 1,976 s on 32 vCPUs (AMD EPYC).", "r²SCAN single points without a core hole and with each, in VASP, from a semilocal warm-up, 5 runs (440 atoms): 3,343 to 9,344 s each on 32 vCPUs (AMD EPYC)."]}